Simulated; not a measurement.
{"material": "amorphous Ta₆₀Zr₃₂Si₈ oxide", "nominal_atomic_percent": {"O": 69.7, "Si": 2.42, "Ta": 18.18, "Zr": 9.7}, "how_its_cells_were_made": "The learned potential PET-MAD-S 1.6 cooled 6 melts of about 99 atoms (starting temperature 4000 to 4500 K) at 87 to 98 K/ps, with its pressure corrected to DFT's, to 45% of their starting temperature, and then to 300 K in a few ps. VASP, in r²SCAN+rVV10 without spin, then relaxed each glass's atoms and volume at 0 K. Springs kept the hot anions from pairing. So fast a quench leaves more disorder than a real glass has, and the composition may really crystallise or unmix.", "cell": "Number 2 of 6. One cell's values scatter about the glass's.", "atoms_in_the_cell": {"O": 69, "Si": 3, "Ta": 18, "Zr": 9}, "structure": {"method": "A learned potential's quench, last relaxed in r²SCAN+rVV10 by our DFT code.", "cubic_cell_side_angstrom": 10.912, "positions_angstrom": {"O": [[0.23, 7.55, 9.22], [9.74, 5.42, 10.49], [4.78, 4.24, 6.74], [0.74, 6.95, 5.12], [5.25, 0.19, 3.72], [3.05, 4.02, 1.41], [9.52, 5.2, 8.05], [6.37, 7.76, 0.14], [7.65, 1.6, 10.21], [8.6, 6.38, 4.76], [1.44, 9.8, 10.41], [4.49, 3.71, 4.07], [9.39, 9.34, 4.81], [10.1, 0.67, 9.82], [0.22, 3.26, 9.1], [5.72, 6.14, 5.0], [1.91, 1.96, 10.88], [0.36, 8.79, 3.07], [3.2, 8.81, 5.69], [6.74, 0.26, 8.08], [2.03, 10.71, 4.03], [7.22, 10.7, 5.43], [5.6, 4.49, 0.78], [3.04, 1.64, 2.32], [7.04, 6.6, 8.8], [4.5, 2.06, 0.22], [1.18, 5.69, 7.3], [3.02, 6.39, 3.59], [9.14, 10.74, 7.47], [6.14, 9.66, 1.75], [8.13, 9.03, 9.4], [10.24, 4.15, 5.17], [3.57, 10.11, 1.19], [0.09, 5.79, 2.35], [7.4, 4.23, 9.73], [2.89, 1.69, 5.91], [5.27, 6.92, 2.48], [7.8, 3.12, 4.86], [9.49, 7.69, 7.13], [8.36, 0.06, 2.94], [5.54, 3.0, 8.88], [2.94, 7.88, 8.47], [5.23, 9.67, 9.68], [4.02, 7.6, 10.71], [5.95, 2.19, 6.06], [7.0, 2.29, 1.61], [2.92, 3.38, 8.45], [1.89, 5.61, 10.19], [9.35, 7.76, 0.35], [9.58, 1.55, 4.79], [8.18, 5.88, 1.93], [6.2, 8.35, 4.42], [3.87, 8.83, 3.2], [6.61, 4.78, 3.35], [5.6, 8.66, 7.52], [3.55, 6.46, 6.09], [7.96, 8.32, 2.71], [8.69, 2.43, 7.9], [2.07, 7.56, 1.43], [9.45, 3.36, 2.73], [8.38, 10.5, 0.4], [9.45, 3.18, 0.28], [10.65, 0.85, 2.02], [4.22, 0.12, 7.48], [0.29, 10.87, 5.7], [1.63, 0.59, 8.14], [1.0, 9.0, 7.01], [4.65, 5.96, 8.74], [7.18, 4.76, 6.73]], "Si": [[5.41, 10.18, 8.15], [3.09, 2.48, 0.94], [9.36, 3.09, 4.33]], "Ta": [[9.22, 3.67, 9.22], [6.89, 10.07, 3.73], [7.2, 6.64, 3.61], [8.31, 0.02, 9.29], [6.03, 4.05, 5.16], [10.08, 9.44, 6.49], [5.45, 7.65, 9.2], [7.88, 8.72, 0.82], [1.07, 0.58, 9.86], [9.6, 4.9, 1.41], [4.67, 8.51, 1.35], [1.56, 4.52, 8.78], [4.31, 7.48, 4.64], [6.09, 4.79, 8.24], [1.21, 7.16, 3.06], [3.53, 10.87, 2.94], [2.14, 7.41, 6.86], [6.18, 2.9, 0.01]], "Zr": [[4.2, 2.3, 7.24], [9.26, 7.1, 9.23], [1.88, 7.74, 10.31], [10.1, 5.91, 6.08], [10.61, 10.7, 3.68], [8.83, 1.44, 1.3], [4.52, 4.9, 2.47], [7.85, 1.46, 6.26], [2.27, 10.77, 6.22]]}}, "density": {"method": "The volume that VASP's r²SCAN+rVV10 gave after the learned potential's quench.", "known_error": "It was 4% from the measured density (root mean square) in 45 oxide glasses and dense films.", "g_per_cm3": 6.73}, "thermal_conductivity": {"method": "Calculated by the harmonic theory of Allen and Feldman, in r²SCAN+rVV10 without spin, by our plane-wave PAW DFT code. That relaxed the cell's atoms again at its volume, to 0.003 eV/Å, and found its force constants by perturbation theory, at 500 eV and Γ. They were interpolated to 4×4×4 wavevectors, with the long-ranged forces of the Born charges. A mode's diffusivity sums its couplings to the others by the heat flux, and we gave that sum's delta function a Gaussian's standard deviation of 1.1 meV, which is four spacings of the lower half of the modes. The modes have Bose–Einstein statistics, and the structure is frozen at every temperature. Anharmonicity, the long free paths of sound waves, any electrons' heat and a film's interfaces are left out.", "known_error": "It usually reads low, and it failed its check on films. For about 55 bulk oxide glasses at room temperature, it gave a median 0.8 of the measured value, and 0.65 to 1.1 for eight in ten. About a quarter of those were measured as diffusivities, which we multiplied by our own heat capacities. For 19 oxide and nitride films the median was 0.8 too, but that range was 0.5 to 1.6, and it predicted the changes between one laboratory's films no better than assuming none. In–Zn and In–Ga–Zn oxides read 0.45 to 0.75, and no oxide of Hf or Zr could be checked. Other temperatures are nearly unchecked, and the cold values can be much lower still, as Si₃N₄'s was at 100 K.", "cautions": ["Some of these results are doubtful; see the notes after them."], "at_300_k_w_per_m_k": 0.744, "along_x_y_and_z_at_300_k_w_per_m_k": [0.684, 0.759, 0.788], "by_temperature_w_per_m_k": {"100 K": 0.373, "150 K": 0.509, "200 K": 0.611, "250 K": 0.687, "300 K": 0.744, "400 K": 0.818, "500 K": 0.862, "600 K": 0.889}, "notes_on_the_results": {"cautions": ["In this cell, some interpolated modes away from Γ are imaginary, and are left out."]}}, "dielectric_response": {"method": "Perturbation theory in r²SCAN+rVV10 by our DFT code, on a shifted 2×2×2 mesh, with the ions' part from the harmonic modes at Γ. One soft mode can dominate that part in a cell.", "known_error": "These weren't themselves checked against measurements. In 356 oxide cells both constants were a median 2% above those of a method in VASP, whose static constant erred by about 25% against measured oxides. That one was 1.6 to 1.8 times too high for five of nine films with much La or Zr, and only 0.4 to 0.6 of the four highest measured constants, those of Nb₂O₅, SrTa₂O₆, LaLuO₃ and a bismuth borate.", "electronic_dielectric_constant": 4.22, "static_dielectric_constant": 17.6, "mean_born_charges_e": {"O": -2.36, "Si": 3.74, "Ta": 5.66, "Zr": 5.51}}, "run_times": ["r²SCAN+rVV10 relaxation, perturbation theory with a field and Allen–Feldman sums in our DFT code (99 atoms): 581 s on 16 vCPUs (AMD EPYC)."]}